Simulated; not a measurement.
{"formula": "Si", "space_group": "Fd-3m", "property": "the electronic and static permittivities, Born charges and optical vibrations at Γ", "method": {"name": "the dielectric response, starting from the crystal as relaxed in PBE0", "program": "our DFT code", "run_in": "PBE0", "by_quantity": ["birefringence: PBE0, of the electrons alone, at long wavelengths; in size", "refractive index: PBE0, of the electrons alone, at long wavelengths"], "in_general": "Perturbation theory gives the electronic permittivity and, except in most magnets, the Born charges. Where it can't take the ground state's functional, another stands in. Harmonic vibrations give the ions' part. Against measurements, r²SCAN's electronic permittivity was typically 5% off (HSE06's 2%), at worst 31% high or 66% low, and the top frequency 3%. Across 120 crystals, r²SCAN's static permittivity was typically 4% off below 20, and 21% above. Our DFT code gives the electrons' response and force constants. A repeat uses VASP. Our own scripts take slopes where runs give only forces or Berry phases, impose symmetry and sum rules, find the modes, and apply Gonze and Lee's formulas.", "caveats": ["Our DFT code calculated the response to a field and the vibrations at Γ by perturbation theory in PBE0, for the relaxed crystal. The field's k-mesh was a little too coarse. So the response is corrected by two thirds of the change that r²SCAN shows from that mesh to a converged one, since HSE06's electronic permittivity changed by about that share in our tests."]}, "notes": ["The Born charges are zero by symmetry."], "structure": {"origin_choice": 2, "cell": {"a": 5.439}, "sites": [["Si", "8a", 0.125, 0.125, 0.125]], "relaxed_in": "PBE0", "starting_structure": "a measured one from the Crystallography Open Database"}, "values": {"electronic_permittivity": 10.93, "static_permittivity": 10.9, "refractive_index": 3.306, "birefringence": 0, "lowest_optical_vibration_at_Γ_in_cm⁻¹": 531, "highest_vibration_at_Γ_without_the_longitudinal_shift_in_cm⁻¹": 531, "highest_vibration_at_Γ_with_the_longitudinal_shift_in_cm⁻¹": 531}, "notes_on_the_results": {"notes": ["Our DFT code calculated the response to a field and the vibrations at Γ by perturbation theory in PBE0, for the relaxed crystal. The field's k-mesh was a little too coarse. So the response is corrected by two thirds of the change that r²SCAN shows from that mesh to a converged one, since HSE06's electronic permittivity changed by about that share in our tests. Uncorrected, its mean is 10.63.", "Electronic permittivity ε∞, with the ions held: 10.93. Well below the gap and above the vibrations, the mean gives a refractive index of 3.306.", "No vibration is polar, so the static permittivity is the same.", "Optical vibrations at Γ in cm⁻¹: 531 (×3)."]}, "run_times": {"this_calculation": ["Our DFT code, PBE0 DFPT Γ-point phonons with their ground state (2 atoms, 7×7×7 k-mesh): 11 s on 16 vCPUs (Intel Xeon).", "Our DFT code, PBE0 single point (2 atoms, 5×5×5 k-mesh): 3 s on 16 vCPUs (Intel Xeon).", "Our DFT code, PBE0 DFPT permittivity and Born charges with their ground state, 2 runs (2 atoms): 22 s (5×5×5 k-mesh) and 34 s (432 k-points) on 16 vCPUs (Intel Xeon).", "Our DFT code, r²SCAN DFPT permittivity and Born charges with their ground state, 2 runs (2 atoms): 7 s (7×7×7 k-mesh, 8×8×8 k-mesh for the field's response in a reduced basis) and 9 s (432 k-points) on 4 vCPUs (Intel Xeon).", "Together these used 20 vCPU-minutes."]}}